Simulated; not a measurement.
{"formula": "V2Fe3", "space_group": "I4/mmm", "property": "magnetic ground state among collinear orders", "method": {"name": "r²SCAN", "program": "dft", "known_error": "On metals of V to Ni other than oxides and halides in our tests, it told rightly whether a magnet has a net moment or is an antiferromagnet in 82 of 96, made strong magnets' net moments 14% too large on average, and gave moments to 13 of 22 that have no magnetic order. Its competing phases and elements may have used any of our builds. Put on one zero, their energies agreed within 0.13 meV per atom in nine of ten, but about one magnetic run in fifty ended in another state."}, "notes": ["The moments are spins alone, and a site's is that within a sphere whose radius is about 0.4 of its atom's shortest bond.", "A label such as Fe1 counts that element's sites, in the structure's order.", "The polarisation is averaged over about 0.1 eV.", "Moments that are too large can reverse the polarisation's sign, as they do in iron.", "r²SCAN puts the magnetic metals Cr, Fe and Co too low in energy beside many of their compounds, so one that has been made can seem unstable, most of all where that element is among its competing phases.", "In our tests r²SCAN made most magnetic metals' net moments too large, a few by over half. A weak moment can be several times too large, and even a large one may not be real."], "caution": "Some of these results are doubtful; see the notes after them.", "values": {"magnetic_order": "ferrimagnetic", "kind_of_order_is_decided_in_this_method": true, "net_moment_μB_per_formula_unit": 3.97, "magnetisation_T": 0.74, "site_moments_μB": {"V": -1.41, "Fe1": 2.47, "Fe2": 2.61}, "spin_polarisation_at_fermi_level_percent": 15, "list_of_orders": [{"order": "the ground state's order (spins opposed in none of the Fe2–Fe2 pairs at 2.51 Å, all of the Fe2–V pairs at 2.52 Å and none of the Fe1–Fe2 pairs at 2.89 Å)", "energy_meV_per_magnetic_atom": 0}, {"order": "spins opposed in all of the Fe2–Fe2 pairs at 2.51 Å, all of the Fe2–V pairs at 2.52 Å and none of the Fe1–Fe2 pairs at 2.89 Å", "energy_meV_per_magnetic_atom": 203}, {"order": "spins opposed in half of the Fe2–Fe2 pairs at 2.51 Å and none of the Fe1–Fe2 pairs at 2.89 Å (0.1 μB on V)", "energy_meV_per_magnetic_atom": 209}]}, "structure": {"cell": {"a": 2.941, "c": 14.378}, "sites": [["V", "4e", 0, 0, 0.3977], ["Fe", "2a", 0, 0, 0], ["Fe", "4e", 0, 0, 0.2009]], "relaxed_in": "r²SCAN", "starting_structure": "a calculated one from the Alexandria database"}, "ground_state": {"method": "r²SCAN", "program": "dft", "energy_above_hull_meV_per_atom": 25}, "notes_on_the_results": {"notes": ["By their coarse meshes of k-points, the list's energies can be several meV off.", "Spins are opposed in all of the Fe2–V pairs at 2.52 Å and in all of the Fe1–V pairs at 2.55 Å.", "This is the lowest state found from 21 collinear starts. The list's distances and energies, per V or Fe atom, are from rougher runs with fewer k-points, on the structure relaxed from parallel spins. Some spins of a parallel start turned over by themselves, so there is no relaxed parallel state to compare with. The list leaves out further states, from +223 up."]}}